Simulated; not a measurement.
{"formula": "Na6H5F", "space_group": "C2/m", "property": "band gap under pressure", "method": {"name": "r²SCAN, from cells of slightly less and more volume with the shape and atoms relaxed, at 0 K", "program": "dft", "known_error": "In our tests of r²SCAN on nine mostly stiff crystals without moments, the gap's dE/d ln V was on average 1.0 eV from the measured one and its dE/dP 7 meV per GPa, though a soft crystal's error per GPa can be many times that."}, "notes": ["The remaining notes are on the crystal's structure and ground state.", "The gap in r²SCAN is typically 20 to 30% too narrow, by our tests."], "values": {"gap_slope_with_pressure_meV_per_GPa": 103, "gap_slope_with_log_volume_eV": -2.88, "least_direct_gap_slope_with_log_volume_eV": -2.28, "hydrostatic_bulk_modulus_GPa": 28.0}, "structure": {"cell": {"a": 5.822, "b": 10.082, "c": 5.822, "beta": 109.52}, "sites": [["Na", "4i", 0.2544, 0, 0.7454], ["Na", "8j", 0.2467, 0.336, 0.7485], ["H", "2a", 0, 0, 0], ["H", "4g", 0, 0.3338, 0], ["H", "4h", 0, 0.1668, 0.5], ["F", "2d", 0, 0.5, 0.5]], "relaxed_in": "r²SCAN", "starting_structure": "a calculated one from the Alexandria database"}, "ground_state": {"method": "r²SCAN", "program": "dft", "energy_above_hull_meV_per_atom": 4, "band_gap_eV": 4.7, "magnetic_order": "none"}, "notes_on_the_results": {"notes": ["With 2% less and more volume (steps of 0.02 in ln V), and the shape and atoms relaxed, the pressure changes by +0.58 and −0.54 GPa, which is a bulk modulus of 28.0 GPa. Each 1% of volume changes a by 0.33%, b by 0.34% and c by 0.33%, and the angles too.", "The r²SCAN gap changes by +58 meV when squeezed and by −57 meV when stretched, so dE/d ln V is −2.88 eV and dE/dP is 103.0 meV per GPa.", "The least direct gap changes by +46 meV when squeezed and by −45 meV when stretched, so its dE/d ln V is −2.28 eV and its dE/dP is 81.3 meV per GPa."]}, "run_times": {"this_property": ["r²SCAN relaxation in a fixed cell, 7 runs (12 atoms, 252 k-points): from 4 s to 10 s (both of those: 3 steps) on 16 vCPUs, summing to 48 s.", "r²SCAN single point with band energies, 3 runs (12 atoms, bands at 80 k-points): from 14 s (4×4×4 k-mesh) to 27 s (63 k-points) on 4 vCPUs (Intel Xeon), summing to 68 s.", "Together these used 17 vCPU-minutes."]}}